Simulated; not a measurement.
{"formula": "C3H3LiMnO6", "space_group": "P2_13", "property": "infrared spectrum", "method": {"name": "r²SCAN+U+rVV10 (U = 1.7 eV on Mn), from the harmonic vibrations at Γ and the Born charges, with those charges from Berry phases, and with the electronic permittivity in HSE06", "program": "dft", "known_error": "In our tests of r²SCAN on 200 measured infrared and Raman lines of 41 crystals, half of the frequencies were within 1.6% and nine in ten within 7%, soft ones worst, but no intensity was compared with a measurement; none of those tests was on a magnet."}, "notes": ["In our tests HSE06's electronic permittivity was 5% below the measured one in MnO, and 7 to 25% below PBEsol+U's in four oxides.", "By symmetry, the optical modes are 14A + 14E, seen in Raman spectra alone; and 41T, seen in both Raman and infrared spectra.", "Only a few kinds of bond are examined in naming a mode's motion, so it may also stretch others.", "The magnetic order has less symmetry than the atoms, and the modes are averaged over its domains, so any splitting that it causes is left out.", "The lines are at their harmonic, transverse frequencies. Stability away from Γ wasn't calculated. Intensities are areas, averaged over directions and for a mole of the formula as it's written. A relative one has the largest as 100, and is null where symmetry forbids the line. Only the main shares of the kinetic energy are given.", "Harmonic stretches of bonds to H lie several per cent above the real ones.", "The remaining notes are on the crystal's structure and ground state.", "In our tests on oxides of divalent Mn or Ni, the gap in r²SCAN with a U was mostly too narrow, by up to 1.8 eV.", "r²SCAN+U+rVV10 can choose the wrong magnetic order, or give one to a crystal that really has none."], "caution": "Some of these results are doubtful; see the notes after them.", "values": {"infrared_active_lines": 41, "strongest_line_cm-1": 1607, "its_intensity_km_per_mol": 2399, "total_intensity_km_per_mol": 7026, "highest_polar_longitudinal_frequency_cm-1": 2920, "lines": [{"frequency_cm-1": 33, "symmetry": "A", "relative_intensity": null, "raman_active": true, "kinetic_energy": "Mn 35%, O 34%, C 19%"}, {"frequency_cm-1": 65, "symmetry": "E", "relative_intensity": null, "raman_active": true, "kinetic_energy": "O 48%, Mn 26%, C 20%", "motion": "shifts HCO₂ groups"}, {"frequency_cm-1": 78, "symmetry": "T", "relative_intensity": 0, "raman_active": true, "kinetic_energy": "O 57%, C 23%", "motion": "shifts HCO₂ groups"}, {"frequency_cm-1": 85, "symmetry": "T", "relative_intensity": 0, "raman_active": true, "kinetic_energy": "O 58%, C 31%", "motion": "shifts HCO₂ groups"}, {"frequency_cm-1": 95, "symmetry": "E", "relative_intensity": null, "raman_active": true, "kinetic_energy": "O 53%, C 25%", "motion": "shifts HCO₂ groups"}, {"frequency_cm-1": 97, "symmetry": "T", "relative_intensity": 0, "raman_active": true, "kinetic_energy": "O 63%, C 18%", "motion": "shifts HCO₂ groups"}, {"frequency_cm-1": 103, "symmetry": "T", "relative_intensity": 0, "raman_active": true, "kinetic_energy": "O 35%, Mn 28%, C 23%"}, {"frequency_cm-1": 106, "symmetry": "A", "relative_intensity": null, "raman_active": true, "kinetic_energy": "O 62%, C 23%"}, {"frequency_cm-1": 127, "symmetry": "T", "relative_intensity": 0, "raman_active": true, "kinetic_energy": "O 46%, Mn 35%"}, {"frequency_cm-1": 131, "symmetry": "E", "relative_intensity": null, "raman_active": true, "kinetic_energy": "O 68%", "motion": "turns HCO₂ groups"}, {"frequency_cm-1": 133, "symmetry": "T", "relative_intensity": 0, "raman_active": true, "kinetic_energy": "O 60%, C 24%", "motion": "turns HCO₂ groups"}, {"frequency_cm-1": 137, "symmetry": "A", "relative_intensity": null, "raman_active": true, "kinetic_energy": "O 59%, C 30%", "motion": "shifts HCO₂ groups"}, {"frequency_cm-1": 142, "symmetry": "T", "relative_intensity": 0, "raman_active": true, "kinetic_energy": "O 66%, C 19%", "motion": "turns HCO₂ groups"}, {"frequency_cm-1": 145, "symmetry": "T", "relative_intensity": 0, "raman_active": true, "kinetic_energy": "O 67%, C 22%"}, {"frequency_cm-1": 169, "symmetry": "T", "relative_intensity": 0, "raman_active": true, "kinetic_energy": "O 61%, Mn 15%", "motion": "turns HCO₂ groups"}, {"frequency_cm-1": 178, "symmetry": "E", "relative_intensity": null, "raman_active": true, "kinetic_energy": "O 65%, C 16%", "motion": "turns HCO₂ groups"}, {"frequency_cm-1": 184, "symmetry": "A", "relative_intensity": null, "raman_active": true, "kinetic_energy": "O 51%, Mn 34%"}, {"frequency_cm-1": 190, "symmetry": "T", "relative_intensity": 1, "raman_active": true, "kinetic_energy": "O 52%, C 21%, H 21%", "motion": "turns HCO₂ groups"}, {"frequency_cm-1": 193, "symmetry": "E", "relative_intensity": null, "raman_active": true, "kinetic_energy": "O 57%, C 22%, H 20%", "motion": "turns HCO₂ groups"}, {"frequency_cm-1": 197, "symmetry": "T", "relative_intensity": 2, "raman_active": true, "kinetic_energy": "O 52%, C 22%", "motion": "turns HCO₂ groups"}, {"frequency_cm-1": 206, "symmetry": "T", "relative_intensity": 5, "raman_active": true, "kinetic_energy": "O 57%, Mn 21%, C 18%"}, {"frequency_cm-1": 217, "symmetry": "E", "relative_intensity": null, "raman_active": true, "kinetic_energy": "O 72%, C 18%", "motion": "shifts HCO₂ groups"}, {"frequency_cm-1": 217, "symmetry": "T", "relative_intensity": 0, "raman_active": true, "kinetic_energy": "O 59%"}, {"frequency_cm-1": 229, "symmetry": "T", "relative_intensity": 3, "raman_active": true, "kinetic_energy": "O 62%"}, {"frequency_cm-1": 231, "symmetry": "T", "relative_intensity": 3, "raman_active": true, "kinetic_energy": "O 62%, H 22%", "motion": "turns HCO₂ groups"}, {"frequency_cm-1": 232, "symmetry": "A", "relative_intensity": null, "raman_active": true, "kinetic_energy": "O 65%, H 21%", "motion": "turns HCO₂ groups"}, {"frequency_cm-1": 261, "symmetry": "A", "relative_intensity": null, "raman_active": true, "kinetic_energy": "O 44%, Mn 18%, C 18%", "motion": "shifts HCO₂ groups"}, {"frequency_cm-1": 265, "symmetry": "T", "relative_intensity": 4, "raman_active": true, "kinetic_energy": "O 83%", "motion": "shifts HCO₂ groups"}, {"frequency_cm-1": 277, "symmetry": "T", "relative_intensity": 0, "raman_active": true, "kinetic_energy": "O 70%"}, {"frequency_cm-1": 286, "symmetry": "T", "relative_intensity": 1, "raman_active": true, "kinetic_energy": "O 50%, Mn 19%, Li 18%", "motion": "stretches Mn–O"}, {"frequency_cm-1": 300, "symmetry": "T", "relative_intensity": 0, "raman_active": true, "kinetic_energy": "O 58%, Mn 20%, C 18%", "motion": "stretches Mn–O"}, {"frequency_cm-1": 305, "symmetry": "E", "relative_intensity": null, "raman_active": true, "kinetic_energy": "O 60%, Mn 33%", "motion": "stretches Mn–O"}, {"frequency_cm-1": 313, "symmetry": "T", "relative_intensity": 0, "raman_active": true, "kinetic_energy": "O 72%, Mn 20%", "motion": "turns HCO₂ groups"}, {"frequency_cm-1": 321, "symmetry": "A", "relative_intensity": null, "raman_active": true, "kinetic_energy": "Li 73%, O 18%"}, {"frequency_cm-1": 334, "symmetry": "A", "relative_intensity": null, "raman_active": true, "kinetic_energy": "O 94%", "motion": "turns HCO₂ groups"}, {"frequency_cm-1": 342, "symmetry": "T", "relative_intensity": 32, "raman_active": true, "kinetic_energy": "Li 85%"}, {"frequency_cm-1": 361, "symmetry": "T", "relative_intensity": 8, "raman_active": true, "kinetic_energy": "Li 76%, O 17%"}, {"frequency_cm-1": 372, "symmetry": "E", "relative_intensity": null, "raman_active": true, "kinetic_energy": "Li 89%"}, {"frequency_cm-1": 379, "symmetry": "T", "relative_intensity": 4, "raman_active": true, "kinetic_energy": "Li 82%"}, {"frequency_cm-1": 794, "symmetry": "T", "relative_intensity": 6, "raman_active": true, "kinetic_energy": "O 73%, C 24%", "motion": "bends HCO₂ groups"}, {"frequency_cm-1": 795, "symmetry": "A", "relative_intensity": null, "raman_active": true, "kinetic_energy": "O 74%, C 24%", "motion": "bends HCO₂ groups"}, {"frequency_cm-1": 795, "symmetry": "T", "relative_intensity": 0, "raman_active": true, "kinetic_energy": "O 74%, C 24%", "motion": "bends HCO₂ groups"}, {"frequency_cm-1": 797, "symmetry": "E", "relative_intensity": null, "raman_active": true, "kinetic_energy": "O 72%, C 25%", "motion": "bends HCO₂ groups"}, {"frequency_cm-1": 798, "symmetry": "T", "relative_intensity": 2, "raman_active": true, "kinetic_energy": "O 74%, C 24%", "motion": "bends HCO₂ groups"}, {"frequency_cm-1": 1056, "symmetry": "T", "relative_intensity": 0, "raman_active": true, "kinetic_energy": "H 56%, C 38%", "motion": "bends HCO₂ groups"}, {"frequency_cm-1": 1056, "symmetry": "E", "relative_intensity": null, "raman_active": true, "kinetic_energy": "H 56%, C 38%", "motion": "bends HCO₂ groups"}, {"frequency_cm-1": 1056, "symmetry": "T", "relative_intensity": 0, "raman_active": true, "kinetic_energy": "H 56%, C 38%", "motion": "bends HCO₂ groups"}, {"frequency_cm-1": 1057, "symmetry": "T", "relative_intensity": 0, "raman_active": true, "kinetic_energy": "H 56%, C 38%", "motion": "bends HCO₂ groups"}, {"frequency_cm-1": 1058, "symmetry": "A", "relative_intensity": null, "raman_active": true, "kinetic_energy": "H 56%, C 38%", "motion": "bends HCO₂ groups"}, {"frequency_cm-1": 1380, "symmetry": "E", "relative_intensity": null, "raman_active": true, "kinetic_energy": "H 84%", "motion": "bends HCO₂ groups"}, {"frequency_cm-1": 1381, "symmetry": "T", "relative_intensity": 1, "raman_active": true, "kinetic_energy": "H 85%", "motion": "bends HCO₂ groups"}, {"frequency_cm-1": 1386, "symmetry": "T", "relative_intensity": 12, "raman_active": true, "kinetic_energy": "H 78%, O 16%", "motion": "bends HCO₂ groups"}, {"frequency_cm-1": 1388, "symmetry": "T", "relative_intensity": 3, "raman_active": true, "kinetic_energy": "H 63%, O 25%", "motion": "bends HCO₂ groups"}, {"frequency_cm-1": 1389, "symmetry": "A", "relative_intensity": null, "raman_active": true, "kinetic_energy": "H 81%, O 15%", "motion": "bends HCO₂ groups"}, {"frequency_cm-1": 1390, "symmetry": "T", "relative_intensity": 15, "raman_active": true, "kinetic_energy": "O 53%, C 38%", "motion": "stretches C–O symmetrically"}, {"frequency_cm-1": 1392, "symmetry": "E", "relative_intensity": null, "raman_active": true, "kinetic_energy": "O 56%, C 39%", "motion": "stretches C–O symmetrically"}, {"frequency_cm-1": 1394, "symmetry": "T", "relative_intensity": 0, "raman_active": true, "kinetic_energy": "O 42%, H 31%, C 28%", "motion": "stretches C–O symmetrically"}, {"frequency_cm-1": 1404, "symmetry": "T", "relative_intensity": 1, "raman_active": true, "kinetic_energy": "O 53%, C 37%", "motion": "stretches C–O symmetrically"}, {"frequency_cm-1": 1411, "symmetry": "A", "relative_intensity": null, "raman_active": true, "kinetic_energy": "O 52%, C 36%", "motion": "stretches C–O symmetrically"}, {"frequency_cm-1": 1601, "symmetry": "E", "relative_intensity": null, "raman_active": true, "kinetic_energy": "C 70%, O 24%", "motion": "stretches C–O antisymmetrically"}, {"frequency_cm-1": 1607, "symmetry": "T", "relative_intensity": 100, "raman_active": true, "kinetic_energy": "C 70%, O 25%", "motion": "stretches C–O antisymmetrically"}, {"frequency_cm-1": 1621, "symmetry": "A", "relative_intensity": null, "raman_active": true, "kinetic_energy": "C 71%, O 26%", "motion": "stretches C–O antisymmetrically"}, {"frequency_cm-1": 1653, "symmetry": "T", "relative_intensity": 57, "raman_active": true, "kinetic_energy": "C 69%, O 27%", "motion": "stretches C–O antisymmetrically"}, {"frequency_cm-1": 1671, "symmetry": "T", "relative_intensity": 6, "raman_active": true, "kinetic_energy": "C 69%, O 28%", "motion": "stretches C–O antisymmetrically"}, {"frequency_cm-1": 2911, "symmetry": "E", "relative_intensity": null, "raman_active": true, "kinetic_energy": "H 93%", "motion": "stretches C–H"}, {"frequency_cm-1": 2913, "symmetry": "T", "relative_intensity": 17, "raman_active": true, "kinetic_energy": "H 93%", "motion": "stretches C–H"}, {"frequency_cm-1": 2913, "symmetry": "T", "relative_intensity": 4, "raman_active": true, "kinetic_energy": "H 93%", "motion": "stretches C–H"}, {"frequency_cm-1": 2918, "symmetry": "T", "relative_intensity": 3, "raman_active": true, "kinetic_energy": "H 92%", "motion": "stretches C–H"}, {"frequency_cm-1": 2924, "symmetry": "A", "relative_intensity": null, "raman_active": true, "kinetic_energy": "H 92%", "motion": "stretches C–H"}]}, "structure": {"cell": {"a": 8.658}, "sites": [["Li", "4a", 0.0814, 0.0814, 0.0814], ["Mn", "4a", 0.6125, 0.6125, 0.6125], ["H", "12b", 0.0288, 0.4526, 0.7621], ["C", "12b", 0.0165, 0.2386, 0.4047], ["O", "12b", 0.0512, 0.1223, 0.3258], ["O", "12b", 0.0513, 0.8565, 0.1453]], "relaxed_in": "r²SCAN+U+rVV10 (U = 1.7 eV on Mn)", "starting_structure": "a calculated one from the Materials Cloud three-dimensional crystals database, as copied in the data set Massive Atomic Diversity"}, "ground_state": {"method": "r²SCAN+U+rVV10", "program": "dft", "energy_above_hull_meV_per_atom": 141, "magnetic_order": "antiferromagnetic", "kind_of_order_is_decided_in_this_method": false}, "notes_on_the_results": {"notes": ["The Born charges, as means over directions and each element's atoms, are 1.21 for Li, 2.41 for Mn, −0.06 for H, 1.58 for C and −1.36 for O. A line's dipole needn't follow from the mean Born charges, since their principal values run from 0.24 to 3.12 for C and from −2.49 to −0.60 for O. A flat surface's strongest phonon polariton, at which the permittivity is −1, lies at 1680 cm⁻¹, and most of its motion is that of lines of higher frequency than the one at 1607 cm⁻¹.", "The lowest vibration at Γ, at 33 cm⁻¹, is too near zero to tell whether the crystal would distort.", "The remaining notes are on the crystal's structure and ground state.", "The magnetic order is undecided, since the lowest states are too close to rank with confidence.", "The gap depends on the order: in r²SCAN+U+rVV10 and on the same k-points, another state, with a net moment of 5.0 μB per formula unit, has a gap that is 0.09 eV narrower."]}, "run_times": {"this_property": ["r²SCAN+U+rVV10 finite-difference Γ-point phonons with their ground state (56 atoms, 3×3×3 k-mesh, spin-polarised): 95 min on 16 vCPUs (Intel Xeon).", "r²SCAN+U+rVV10 single point with Berry-phase polarisation, 85 runs (56 atoms, 3×3×3 k-mesh, spin-polarised): 21 to 79 s each on 16 vCPUs, summing to 65 min.", "HSE06 single point (56 atoms, 4 k-points, spin-polarised): 42 s on 16 vCPUs (Intel Xeon).", "HSE06 DFPT permittivity and Born charges with their ground state (56 atoms, 4 k-points, further k-points of its own for the field's response, spin-polarised): 10 min on 32 vCPUs (Intel Xeon).", "Together these used 48 vCPU-hours."]}}